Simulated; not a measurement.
{"material": "amorphous Co₇₇B₁₈Ta₅", "nominal_atomic_percent": {"B": 18.0, "Co": 77.0, "Ta": 5.0}, "how_its_cells_were_made": "The learned potential PET-OMat-S 1.0 cooled 4 melts of about 100 atoms (starting temperature 2500 to 2800 K) at 70 to 77 K/ps, with its pressure corrected to DFT's, to 45% of their starting temperature, and then to 300 K in a few ps. VASP, in r²SCAN at one k-point, with collinear spin from a ferromagnetic start, then relaxed each glass's atoms and volume at 0 K. So fast a quench leaves more disorder than a real glass has, and the composition may really crystallise or unmix.", "cell": "Number 4 of 4. One cell's values scatter about the glass's.", "atoms_in_the_cell": {"B": 18, "Co": 77, "Ta": 5}, "structure": {"method": "A learned potential's quench, relaxed in r²SCAN by VASP.", "cubic_cell_side_angstrom": 10.062, "positions_angstrom": {"B": [[4.08, 3.6, 2.15], [8.47, 1.68, 9.75], [4.04, 1.09, 0.32], [9.37, 4.6, 2.62], [3.08, 9.11, 7.17], [8.28, 6.79, 4.36], [3.7, 5.55, 9.85], [3.81, 6.1, 6.16], [9.53, 8.83, 9.03], [3.86, 2.9, 6.92], [2.47, 2.13, 5.79], [5.84, 7.34, 1.24], [2.92, 4.21, 3.37], [9.01, 5.23, 9.33], [1.43, 2.18, 8.95], [2.25, 0.82, 9.89], [5.58, 4.18, 8.38], [2.24, 6.34, 7.45]], "Co": [[1.09, 3.4, 4.86], [0.71, 9.37, 5.81], [0.14, 1.67, 6.55], [0.87, 1.11, 4.3], [0.93, 7.26, 4.29], [5.98, 8.08, 9.41], [8.6, 0.83, 5.03], [2.7, 2.39, 1.14], [3.65, 4.85, 7.93], [9.51, 5.23, 4.61], [4.93, 1.71, 1.94], [9.6, 9.61, 0.89], [0.38, 1.87, 0.6], [1.55, 8.98, 9.83], [5.11, 3.87, 3.84], [6.98, 3.14, 9.62], [4.73, 2.04, 5.23], [2.82, 5.14, 1.51], [9.08, 1.17, 2.62], [3.26, 6.26, 4.04], [4.46, 7.97, 2.83], [0.87, 3.01, 2.53], [9.55, 7.21, 6.07], [7.27, 3.09, 5.67], [6.22, 9.24, 7.52], [5.57, 9.48, 1.17], [5.79, 1.08, 9.37], [6.43, 0.56, 5.64], [3.88, 7.47, 0.52], [2.35, 8.97, 3.73], [4.59, 0.2, 3.64], [7.75, 8.36, 1.15], [5.61, 6.15, 4.59], [3.82, 7.43, 8.08], [1.99, 6.45, 9.47], [0.89, 7.99, 7.83], [3.29, 4.13, 5.41], [4.48, 0.63, 7.16], [5.61, 5.82, 9.48], [5.77, 6.59, 7.13], [4.56, 3.73, 0.16], [1.41, 5.49, 5.86], [2.5, 7.68, 5.97], [5.1, 5.66, 2.11], [5.45, 4.43, 6.26], [10.01, 0.67, 8.72], [1.28, 0.4, 2.16], [6.78, 2.06, 3.62], [5.85, 2.45, 7.47], [8.04, 1.72, 7.62], [1.22, 5.25, 3.19], [7.26, 1.14, 1.26], [6.83, 9.74, 3.34], [1.79, 3.3, 7.29], [3.88, 9.56, 9.15], [2.93, 0.25, 5.44], [2.98, 2.14, 3.63], [9.37, 3.88, 6.52], [7.39, 4.81, 3.43], [3.52, 2.21, 8.76], [7.56, 4.63, 7.97], [8.74, 9.47, 7.03], [7.58, 5.64, 5.88], [7.75, 9.81, 9.31], [3.29, 9.75, 1.55], [1.97, 4.04, 9.58], [6.87, 7.36, 3.05], [8.99, 2.98, 4.02], [8.64, 3.23, 1.34], [9.62, 3.28, 8.89], [2.04, 0.63, 7.69], [9.29, 6.64, 2.53], [0.35, 5.53, 8.02], [6.31, 3.52, 1.76], [9.77, 7.15, 0.02], [7.36, 8.21, 5.5], [0.28, 4.95, 0.84]], "Ta": [[4.77, 8.43, 5.42], [8.06, 7.16, 8.17], [7.61, 5.73, 0.95], [1.55, 7.48, 1.81], [9.29, 8.87, 3.62]]}}, "density": {"method": "The volume that VASP's r²SCAN gave after the learned potential's quench.", "known_error": "Against 31 measured amorphous metals it was 3% high on average, and its root-mean-square error in a change was 9%.", "g_per_cm3": 9.19}}